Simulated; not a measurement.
{"formula": "Al2SbAs", "space_group": "P-4m2", "property": "point defect", "of": {"defect": "As on Al's site"}, "method": {"name": "r²SCAN+rVV10 supercell at one k-point, searched from several starting structures in PBEsol, corrected for its size, and set against HSE06's band edges, with the energies of the states that are stable or nearly so from a larger supercell of 96 atoms", "program": "VASP 6.6.1, with our DFT code for the band edges and the permittivity, and pydefect 0.10.1 for the correction", "known_error": "This sort of defect wasn't checked systematically, but donors' levels deeper than 0.1 eV were 0.4 eV from measured ones on average, and anion vacancies' 0.6 eV; formation energies were 0.5 eV off for Schottky and Frenkel pairs, nearly all in halides, and a like calculation of neutral oxygen vacancies was 0.8 eV off; those tests had no larger supercell."}, "notes": ["Charges from +2 to −2 were calculated, in a supercell of 48 atoms whose images lie 11.1 Å apart. There, at one mean-value k-point, away from Γ, VASP relaxed 20 defect structures with PBEsol, and then, with r²SCAN+rVV10, the best at each charge that the defect held. A relaxation stops, often at its first step in the second functional, once it is predicted to gain under 4 meV more in the first or 8 meV in the second, and that gain is counted. One that runs out of steps may have up to 50 meV left. The size correction (after Kumagai and Oba) uses a static permittivity of 11.0 to 11.2 by axis.", "The remaining notes are on the crystal's structure and ground state.", "Without spin–orbit coupling, a narrow gap in r²SCAN+rVV10 of a compound of Sb, Te, Hg or Tl can be too wide as well as too narrow.", "With spin–orbit coupling a gap in r²SCAN+rVV10 is usually too narrow, so it needn't be nearer the real one than the gap without."], "caution": "Some of these results are doubtful; see the notes after them.", "values": {"host_band_gap_eV": 1.33, "stable_charges": [2, 1, 0], "transition_levels": [{"charges": "+2/+1", "above_valence_band_eV": 0.17, "below_conduction_band_eV": 1.16}, {"charges": "+1/0", "above_valence_band_eV": 0.63, "below_conduction_band_eV": 0.7}], "formation_energy_with_fermi_level_at_valence_band_top_eV": {"+2": 1.44, "+1": 1.61, "0": 2.25, "-1": 3.92, "-2": 5.63}, "formation_energy_with_fermi_level_in_mid_gap_eV": 2.25, "growth_for_these_energies": {"favours_the_defect": "most", "chemical_potentials_from_elements_at_0_K_eV": {"As": -0.74, "Al": -0.47}, "in_equilibrium_with": ["the phases into which the crystal would decompose, in its place", "elemental Sb", "solid AlAs from the Materials Project"]}, "opposite_growth": {"chemical_potentials_from_elements_at_0_K_eV": {"As": -1.22, "Al": 0.0}, "in_equilibrium_with": ["the phases into which the crystal would decompose, in its place", "elemental Al", "solid AlSb from the Materials Project"], "adds_to_formation_energy_eV": 0.95}, "unpaired_electrons": {"+2": 0, "+1": 1, "0": 0}, "capture_of_a_carrier": {"charge_before": 1, "captures": "electron", "zero_phonon_line_eV": 0.7, "relaxation_energy_eV": 0.18, "mean_phonon_energy_meV": 27, "huang_rhys_factor": 6.6, "classical_barrier_to_nonradiative_capture_eV": 0.39, "emission_peak_if_radiative_eV": 0.52, "emission_width_at_300_K_eV": 0.23}}, "structure": {"cell": {"a": 4.177, "c": 5.92}, "sites": [["Al", "2g", 0, 0.5, 0.2692], ["Sb", "1a", 0, 0, 0], ["As", "1c", 0.5, 0.5, 0.5]], "relaxed_in": "r²SCAN+rVV10", "starting_structure": "an ordered model of a disordered alloy, made by putting other elements into a structure from the Materials Project or the Crystallography Open Database and relaxing it with the learned potential PET-OMat"}, "ground_state": {"method": "r²SCAN+rVV10", "program": "our DFT code", "energy_above_hull_meV_per_atom": 37, "magnetic_order": "none"}, "repeats": [{"of": "the study of a defect", "report": ["With r²SCAN+rVV10, our DFT code recomputed the charge states that are stable or nearly so, on VASP's structures, with its own PAW files and elemental energies. The conditions of growth, the permittivity and HSE06's shift of the band edges weren't recomputed. Our DFT code's orbitals weren't examined, so VASP's runs decide which states count, and which of them move with a band edge. The larger supercell wasn't repeated, so our DFT code's energies are the first one's, with the changes that VASP found in the larger. VASP's values are in brackets. Counting from the valence-band top, it has (+2/+1) at 0.17 eV (0.17 eV); (+1/0) at 0.64 eV (0.63 eV). The defect's formation energy in mid-gap is 2.33 eV (2.25 eV), and its emission peaks at 0.51 eV (0.52 eV). The band is 0.23 eV wide (0.23 eV) at 300 K, but that keeps the phonons' energy from VASP's forces. The light is that of the transition that was picked from VASP's levels, and its relaxation is 0.17 eV (0.18 eV).", "VASP finds no acceptor level, and the states that our DFT code repeated give none."], "run_times": {"this_calculation": ["Our DFT code, r²SCAN+rVV10 single point, 5 runs (48 atoms, 1 k-point): from 16 s to 30 s (spin-polarised, charged cell) on 4 vCPUs (AMD EPYC), summing to 98 s.", "pydefect, finite-size charge corrections, 3 runs: 1 to 2 s each on 4 vCPUs (AMD EPYC), summing to 4 s.", "Our DFT code, r²SCAN+rVV10 single point with band energies, 2 runs (4 atoms, 245 k-points): 6 s (bands at 4 k-points) and 8 s (bands at 26 k-points) on 4 vCPUs (AMD EPYC).", "Together these used 7.7 vCPU-minutes."]}}], "notes_on_the_results": {"notes": ["Aligned by the mean electrostatic potential, HSE06's valence-band top lies 0.22 eV below r²SCAN+rVV10's, and its conduction-band bottom 0.09 eV above r²SCAN+rVV10's, whose gap is 1.02 eV with the supercell's settings. These values leave out spin–orbit coupling, which narrows the ground state's gap by 0.17 eV. Unless it is said below, a deep level stays put while those edges move, so its depth changes by that edge's shift.", "With r²SCAN+rVV10, VASP also relaxed the states that are stable or nearly so in a larger supercell, of 96 atoms whose images lie 14.5 Å apart, and corrected them likewise. That changed their energies by −0.04 eV at +2, +0.03 eV at +1 and +0.13 eV at 0. The results include those changes, while the structures, the relaxation that follows a capture and any other state's energy are the first cell's. Counting from the valence-band top, the first cell alone gave (+2/+1) at 0.10 eV; (+1/0) at 0.53 eV. A still larger cell might move the formation energy by up to as much again, either way.", "No negative state was found to be stable in the gap (though the crossing (0/−1) lies only 0.35 eV inside the conduction band).", "At a charge of +2, it has 2 As at 2.53 Å and 2 Sb at 2.65 Å, where Al had 2 As at 2.50 Å and 2 Sb at 2.63 Å. At a charge of +1, with one unpaired electron and 60% of the atoms' spin on three As, it has 2 As at 2.61 Å and 2 Sb at 2.68 Å, where Al had 2 As at 2.50 Å and 2 Sb at 2.63 Å. At a charge of 0, it has 2 As at 2.66 to 2.69 Å and 2 Sb at 2.69 Å, where Al had 2 As at 2.50 Å and 2 Sb at 2.63 Å.", "At a charge of −2 it or the atoms near it can rearrange, but the best such structure that was found misses being stable by 0.73 eV where it comes nearest: it has 2 As at 2.66 Å, 2 Sb at 2.68 to 3.20 Å and 2 Al at 3.19 to 3.23 Å, where Al had 2 As at 2.50 Å and 2 Sb at 2.63 Å, and lies 0.9 Å off the site.", "These energies put the crystal 37 meV per atom above its competing phases of other formulas, so it is taken as level with them, which narrows the chemical potentials' range or fixes them.", "At a charge of +1 the defect can capture an electron from the conduction-band bottom, which frees 0.70 eV. The atoms then move, by 2.8 amu^½ Å in mass-weighted distance, and give 0.18 eV to phonons, so the emission peaks at 0.52 eV. Of that relaxation, 0.03 eV is the correction for the cell's size, mostly for the ions' polarisation beyond it. The motion and its forces are only those within the cell. By the forces that set off that motion, the phonons' mean energy is 27 meV, and so the Huang–Rhys factor is 6.6. That makes the band 0.16 eV wide at half its height in the cold, and 0.23 eV at 300 K. The two states' parabolas cross 0.39 eV up, which is the classical barrier to capture without light. Any error in HSE06's gap passes into these energies. Stiff modes rule the phonons' mean energy, so the Huang–Rhys factor is a lower bound. In our tests in GaN, this method's emission peaks were 0.15 to 0.9 eV too low.", "That near the valence-band top, and at so high a charge, (+2/+1) may not lie in the gap at all, given the error of the correction for the cell's size.", "At a charge of −1, where it isn't stable, the last carriers may be the band's own, which only so small a cell holds near the defect. The level (+2/+1) lies inside r²SCAN's own valence band, and would leave the gap if it moved with that edge to HSE06's. Only the nearest neighbours are listed, so longer bonds may be left out."]}, "run_times": {"this_property": ["Our DFT code, r²SCAN single point, 2 runs (4 atoms): 5 s (96 k-points) and 9 s (392 k-points) on 4 vCPUs (AMD EPYC).", "Our DFT code, r²SCAN single point with band energies, 3 runs (4 atoms): from 5 s (96 k-points, bands at 78 k-points) to 5 s (245 k-points, bands at 4 k-points) on 4 vCPUs (AMD EPYC), summing to 15 s.", "Our DFT code, HSE06 single point with band energies (4 atoms, 245 k-points, bands at 4 k-points): 29 s on 16 vCPUs (AMD EPYC).", "Our DFT code, r²SCAN DFPT Γ-point phonons, permittivity and Born charges with their ground state (4 atoms, 216 k-points, 1,000-point k-mesh for the density and further k-points of its own for the field's response): 54 s on 4 vCPUs (AMD EPYC).", "pydefect, finite-size charge corrections, 20 runs: 2 to 3 s each on 4 vCPUs, summing to 43 s.", "Its runs, timed or not, include those on the perfect crystal, and any on an element, but not those behind its hull of competing phases."]}}